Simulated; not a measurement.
{"formula": "CaInGaF6", "space_group": "P312", "property": "orbital make-up of the electronic states", "method": {"name": "r²SCAN, with Löwdin's projections of the states", "program": "our DFT code", "known_error": "In our tests on 61 crystals, our DFT code and VASP agreed within 0.05 eV on a centre and 1 point on a share nine times in ten, but another choice of orbitals often changes a share by 10 to 60% of itself, and typically moves a centre by 0.1 eV, or by 0.3 for an early metal's d and 0.7 for a metal's p."}, "notes": ["Our DFT code projects the states on free atoms' orbitals, made orthogonal by Löwdin's method, and our own script averages over energy, so counts and shares are approximate.", "A shell's centre is the mean energy of the middle 80% of its filled states, over all its element's atoms, and its marks are the means around their 10% and 90% points. Its count includes its share of the bonds, so a formally empty shell has one too.", "What a shell has below the lowest energy that is counted, as in the 2s bands of N, O and F, is left out, so its count can be short.", "Energies are from the valence-band top, and states are counted down to −12 eV, or −17 for In 5s and Ga 4s. A shell may have gaps between its marks, so its centre is a mean and needn't be a level. Weight in a distant band can pull a mark far out, and the centre too.", "The shares of the highest filled and the lowest empty state are means over any states that are degenerate with them. Those within 0.3 eV can differ, since a flatter band nearby can outweigh that state.", "The rest of the states lies in shells that aren't named, such as most elements' outer s, or in no orbital, as between the atoms. Most metals' empty p shells aren't projected on, so their neighbours' counts and shares take in part of that weight.", "The empty d shell of Ca is projected on for the shares, and not for the counts.", "The d shell of Ca is wide enough to take in part of the neighbours' states, so its weight in the filled states can be too high.", "These states are calculated without spin–orbit coupling, which would split In 5p.", "The remaining notes are on the crystal's structure and ground state.", "The gap of a halide in r²SCAN is typically 25 to 35% too narrow, by our tests."], "values": {"filled_shells": {"In 5s": {"electrons_per_atom": 1.9, "centre_eV": -0.91, "lower_mark_eV": -4.7, "upper_mark_eV": -0.1}, "In 5p": {"electrons_per_atom": 0.3, "centre_eV": -4.13, "lower_mark_eV": -5.5, "upper_mark_eV": -3.4}, "Ga 4s": {"electrons_per_atom": 0.4, "centre_eV": -7.22, "lower_mark_eV": -7.3, "upper_mark_eV": -7.0}, "Ga 4p": {"electrons_per_atom": 0.6, "centre_eV": -5.29, "lower_mark_eV": -5.6, "upper_mark_eV": -3.2}, "F 2p": {"electrons_per_atom": 5.6, "centre_eV": -3.96, "lower_mark_eV": -5.7, "upper_mark_eV": -3.2}}, "shares_within_0.3_eV_of_the_valence_band_top_percent": {"In 5s": 73, "F 2p": 21, "Ga 4p": 2, "Ca 3d": 1, "the rest": 3}, "shares_within_0.3_eV_of_the_conduction_band_bottom_percent": {"In 5p": 62, "Ga 4s": 7, "F 2p": 6, "Ca 3d": 5, "Ga 4p": 1, "In 5s": 1, "the rest": 18}, "shares_of_the_highest_filled_state_percent": {"In 5s": 71, "F 2p": 25, "Ca 3d": 2, "Ga 4p": 1, "the rest": 2}, "shares_of_the_lowest_empty_state_percent": {"In 5p": 56, "Ga 4s": 12, "F 2p": 5, "the rest": 28}}, "structure": {"cell": {"a": 5.667, "c": 5.632}, "sites": [["Ca", "1a", 0, 0, 0], ["In", "1d", "1/3", "2/3", 0.5], ["Ga", "1e", "2/3", "1/3", 0], ["F", "6l", 0.3794, 0.0661, 0.8098]], "relaxed_in": "r²SCAN", "starting_structure": "a calculated one from the Alexandria database"}, "ground_state": {"method": "r²SCAN", "program": "our DFT code", "energy_above_hull_meV_per_atom": 69, "magnetic_order": "none"}, "run_times": {"this_property": ["Our DFT code, r²SCAN single point with density of states, 2 runs (9 atoms, 5×5×5 k-mesh, 1,440-point k-mesh for the density of states): 15 to 17 s each on 16 vCPUs (AMD EPYC).", "Of these, the runs added for the analysis of the shells (methods run: r²SCAN) used 4.0 vCPU-minutes.", "Of these, the runs added for the analysis of the band edges (methods run: r²SCAN) used 4.5 vCPU-minutes.", "A calculation may also rest on runs that weren't added for it."]}}